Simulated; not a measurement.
{"formula": "Pa2Am4O11", "space_group": "C2", "property": "effective masses", "method": {"name": "r²SCAN without spin–orbit coupling or phonons, as the bare bands' conductivity masses, averaged over each edge's carriers at 300 K", "program": "The DFT code and BoltzTraP2 26.3.1"}, "notes": ["A carrier's mass is the harmonic mean over directions.", "The distance to the next band is the least at one k-point, among the states within 0.1 eV of the edge.", "A density-of-states mass is that of one band with both spins which would hold as many carriers.", "The moments are held in their order, which a real crystal may have lost at 300 K. Another order, even of nearly the same energy, can halve or double a heavy mass.", "Values are capped at 50 mₑ. A heavier mass is only rough, and the interpolation's noise can make it far too light.", "In reality an actinide's 5f bands are much changed by spin–orbit coupling and by correlation, which are left out, so the figures for any edge that is made of them are only a rough guide.", "Coordinates of k are in the reciprocal axes of the conventional cell.", "The remaining notes are on the crystal's structure and ground state.", "Nearly all the compounds of Am from which the hull is built are copies of like elements' compounds, so a missing competing phase is likelier than usual.", "Few compounds of Pa have been made, so a missing competing phase is likelier than usual.", "A partly filled 5f shell has several states in r²SCAN, and a calculation can end in one that is up to 0.1 eV per atom above the lowest, with another gap and another ranking of the magnetic orders. In our tests against measurement, r²SCAN bound trivalent americium too weakly, by about 0.8 eV for each Am atom, and tetravalent by 0.4. So it can make americium divalent where it really isn't.", "The ground state's moments on americium are the spins alone, without the orbital moments that spin–orbit coupling brings. In trivalent americium, the usual kind, the orbital moment cancels the spin, so americium may really have no moment.", "r²SCAN puts the filled 5f levels of americium too high and the empty ones too low, so the real gap may be much wider than r²SCAN's, as it was by 1.5 to 2 eV in our tests of three dioxides.", "The ground state's two gaps alone don't show whether spin–orbit coupling has inverted the bands.", "With spin–orbit coupling a gap in r²SCAN is usually too narrow, unless the bands are inverted, so it needn't be nearer the real one than the gap without.", "r²SCAN can choose the wrong magnetic order, or give one to a crystal that really has none."], "caution": "Some of these results are doubtful; see the notes after them.", "values": {"electron_mass_mₑ": 6.8, "electron_masses_by_direction_mₑ": {"at 19° from the normal to the bc plane": 4.4, "along b": 7.5, "at 19° from c": 12}, "electron_density_of_states_mass_mₑ": 4.7, "effective_density_of_conduction_states_at_300_K_per_cm3": 2.5e+20, "conduction_bottom_at": "near k = (0, 0.39, 0)", "distance_to_the_next_conduction_band_of_its_spin_eV": 0.57, "distance_to_the_conduction_bottom_of_the_other_spin_eV": 1.08, "hole_mass_mₑ": 28, "hole_masses_by_direction_mₑ": {"at 19° from the normal to the bc plane": 16, "at 19° from c": 35, "along b": "over 50"}, "hole_density_of_states_mass_mₑ": 17, "effective_density_of_valence_states_at_300_K_per_cm3": 1.7e+21, "valence_top_at": "near k = (0, 0.39, 0)", "distance_to_the_next_valence_band_of_its_spin_eV": 0.01, "distance_to_the_valence_top_of_the_other_spin_eV": 2.41}, "structure": {"cell": {"a": 12.225, "b": 5.472, "c": 7.677, "beta": 108.04}, "sites": [["Pa", "4c", 0.1664, 0, 0.0851], ["Am", "4c", 0.0004, 0.5101, 0.241], ["Am", "4c", 0.1744, 0.978, 0.5867], ["O", "2a", 0, 0.2313, 0], ["O", "2a", 0, 0.7655, 0], ["O", "2b", 0, 0.7408, 0.5], ["O", "4c", 0.1617, 0.2441, 0.8316], ["O", "4c", 0.1612, 0.236, 0.33], ["O", "4c", 0.169, 0.7543, 0.3166], ["O", "4c", 0.1765, 0.744, 0.8529]], "relaxed_in": "r²SCAN", "starting_structure": "a guess, made by putting other elements into another crystal's structure, with its cell estimated from like compounds, by learned potentials and a fit to DFT's volumes"}, "ground_state": {"method": "r²SCAN", "program": "dft", "energy_above_hull_meV_per_atom": 37, "magnetic_order": "ferromagnetic", "kind_of_order_is_decided_in_this_method": false}, "notes_on_the_results": {"notes": ["Spin–orbit coupling, which is left out, takes much of r²SCAN's gap, so the real masses may be far from these, and even several times lighter.", "Holes, whose edge lies at a point near k = (0, 0.39, 0): 15.8 mₑ at 19° from the normal to the bc plane, 35.0 at 19° from c and 61 along b, with a harmonic mean of 27.7. Their density-of-states mass, that of one band with both spins which would hold as many carriers as all their valleys do, is 16.8 mₑ. At the edge's own wavevector, the next band of its spin lies 0.08 eV lower. Among the states within 0.1 eV of the edge, that vertical distance falls to about 0.01 eV. The other spin's edge lies about 2.41 eV lower.", "HSE06 puts the conduction bottom at Γ, so the electrons' masses may differ from these.", "HSE06 puts the valence top at zone-boundary point k = (1, 0, −0.5), so the holes' masses may differ from these.", "The gap of these bands, 0.23 eV, is well under HSE06's, 2.13, so their edges may be other states than the real ones, or have other shapes.", "The remaining notes are on the crystal's structure and ground state.", "The magnetic order is undecided, since the lowest states are too close to rank with confidence."], "on_the_method": {"known_error": "We have no test on magnets or on bands as narrow as its electrons' and holes', whose masses depend strongly on the functional, and whose real carriers often hop as small polarons."}}, "run_times": {"this_property": ["r²SCAN single point with band energies, 6 runs (17 atoms, 196 k-points, spin-polarised): from 2.9 min (bands at 30 k-points) to 7.0 min (bands at 320 k-points) on 16 vCPUs (Intel Xeon), summing to 26 min.", "BoltzTraP2, band interpolation and Boltzmann transport (17 atoms, 12 bands, 341 irreducible k-points): 7 s on 4 vCPUs (Intel Xeon).", "Together these used 7.1 vCPU-hours."]}}